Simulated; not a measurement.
{"formula": "MgNi6Zn5", "space_group": "Immm", "property": "optical response and colour of a metal", "method": {"name": "r²SCAN", "program": "dft", "known_error": "In our tests on 21 metals, its reflectance near 633 nm missed the measured one by 4 percentage points in the median, but by 19 to 28 in copper, TiN and AuAl₂, and in an earlier test by 38 in VN."}, "notes": ["The spectrum is that of independent particles, without local fields or spin–orbit coupling. The free electrons' damping isn't calculated, but taken as 0.1 eV. The transitions between bands are smeared by 0.1 eV, and their lifetimes, which would smooth peaks and dips, are left out.", "A reflectance is a flat surface's at normal incidence, and the colour is that of its mirror reflection in daylight. They and ε are means over polarisations. The film is free-standing and has that mean ε, and the sunlight is AM1.5G. The sphere is far smaller than the wavelength, and a value for a range is a mean over photon energy.", "The lowest plasmon is taken as the first energy at which ε₁ rises through zero with an ε₂ under 2, or under 5 if that zero is sharp. The strongest peak of energy loss can lie far higher. Over 8 eV ε₁ often grazes zero, so the plasmon can be many eV wide, and another zero could have counted. Its energy hasn't been tested against measurement."], "values": {"unscreened_plasma_energy_of_free_electrons_eV": 5.82, "least_unscreened_plasma_energy_over_polarisations_eV": 4.81, "polarisation_of_plasmon_and_onset": "along b", "lowest_plasmon_eV": 13.04, "interband_onset_eV": null, "reflectance_percent": {"450 nm": 44, "550 nm": 56, "633 nm": 62, "650 nm": 63}, "permittivity_at_633_nm": {"ε1": -8.2, "ε2": 14}, "interband_ε2": {"0.5 eV": 25, "0.75 eV": 25, "1 eV": 24, "1.25 eV": 23, "1.5 eV": 20, "2 eV": 13, "3 eV": 6.6, "5 eV": 6.2}, "plasmonic_quality_−ε1/ε2_at_633_nm": 0.58, "colour_CIELAB": {"L*": 80, "a*": 0, "b*": 13, "C*": 13}, "sunlight_absorbed_by_an_opaque_piece_percent": 37, "daylight_through_a_10_nm_film_percent": 36, "width_of_hyperbolic_range_eV": 0.0, "absorption_of_a_small_sphere_in_water_um2_per_um3": {"400 to 700 nm": 26, "700 to 1350 nm": 5.2}, "mean_interband_ε2_from_800_to_2500_nm": 23}, "structure": {"cell": {"a": 3.856, "b": 6.372, "c": 11.56}, "sites": [["Mg", "2a", 0, 0, 0], ["Ni", "4h", 0, 0.2378, 0.5], ["Ni", "8l", 0, 0.2561, 0.1694], ["Zn", "2d", 0.5, 0, 0.5], ["Zn", "4i", 0, 0, 0.3305], ["Zn", "4j", 0.5, 0, 0.164]], "relaxed_in": "r²SCAN", "starting_structure": "a calculated one from the Alexandria database"}, "ground_state": {"method": "r²SCAN", "program": "dft", "energy_above_hull_meV_per_atom": 16, "magnetic_order": "none"}, "notes_on_the_results": {"notes": ["The free electrons' plasma energy is 5.82 eV (4.9 along a, 7.4 along b and 4.8 along c). The plasmon is given for light polarised along b, where the crystal conducts best. That polarisation's ε₁ first rises through zero at 3.03 eV, but with an ε₂ of 6.6 that is too damped to count as a plasmon. The lowest zero that is sharp, or has little loss, is the plasmon at 13.04 eV.", "Up to 8 eV, the mean ε₂ of the transitions between bands has a local peak of 16 at 4.0 eV. For light polarised along b, the ε₂ of the transitions between bands is already over 1 at 0.3 eV, the lowest energy that is looked at, so no onset is given. A clear window, in which it stays under 1 just above the plasmon, is looked for only where the plasmon lies under 5 eV.", "At 633 nm, depending on the polarisation, it reflects 61% along a, 67% along b and 60% along c, a contrast of 7 points.", "Between 0.5 and 5 eV, a small sphere of it in water absorbs with its most prominent peak at 2.86 eV, where its cross-section for each volume is 37 μm² per μm³ and ε is −2.0 + 6.9i for the polarisation that absorbs most. By 5 eV that cross-section has risen further, to 86. The sphere's plasmon needs ε₁ near −3.5 and a small ε₂.", "From 3.74 eV to 4.08 eV, ε₁ is negative for one polarisation and positive for another, and that is the widest of several such stretches. But to count as hyperbolic it has to be larger in size than ε₂ in both, and no such range is 0.05 eV wide. Within that stretch it comes nearest at 3.92 eV, where ε is 5.4 + 16i along a, −4.3 + 14i along b and 5.4 + 17i along c."]}, "run_times": {"this_property": ["r²SCAN single point with independent-particle optics (12 atoms, 480 k-points, 240-point k-mesh for the optics, 169 bands, k·p interpolation between the k-points): 3.9 min on 4 vCPUs (AMD EPYC)."]}}